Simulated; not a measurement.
{"formula": "ZnCr2Se4", "space_group": "Fd-3m", "property": "relaxed structure and ground state", "method": {"name": "MS2", "program": "VASP 6.6.1", "in_general": "The crystal is relaxed with density functional theory in VASP, a plane-wave PAW code, using MS2, a meta-GGA functional, with spin. DFT starts from a learned potential's guess (PET-MAD or PET-OMat) where that lies near the starting structure, and from the starting structure too where the guess goes far. A few collinear magnetic orders are tried wherever a moment survives, and the relaxation keeps the starting symmetry unless such an order lowers it. All this is at 0 K, for perfectly ordered crystals, without zero-point energy, spin–orbit coupling, a Hubbard U or long-range dispersion forces. VASP gives the energies, forces and stresses, and our own optimiser moves the atoms and the cell, with the stress corrected for the finite cutoff. In our tests, runs on one structure settled in states up to 0.17 eV per atom apart, and volumes were up to 8% too small."}, "caution": "Some of these results are doubtful; see the notes after them.", "values": {"volume_Å3_per_atom": 20.62, "density_g_per_cm3": 5.58, "formation_energy_eV_per_atom": -0.769, "band_gap_eV": 0.45, "least_direct_gap_eV": 0.5, "magnetic_order": "ferromagnetic", "net_spin_moment_μB_per_formula_unit": 6.0, "largest_atomic_spin_moment_μB": 2.76}, "structure": {"origin_choice": 2, "cell": {"a": 10.492}, "sites": [["Zn", "8a", 0.125, 0.125, 0.125], ["Cr", "16d", 0.5, 0.5, 0.5], ["Se", "32e", 0.2595, 0.2595, 0.2595]], "relaxed_in": "MS2", "starting_structure": "a calculated one from the Materials Project", "before_relaxation": {"space_group": "Fd-3m", "origin_choice": 2, "cell": {"a": 10.542}, "sites": [["Zn", "8a", 0.125, 0.125, 0.125], ["Cr", "16d", 0.5, 0.5, 0.5], ["Se", "32e", 0.2596, 0.2596, 0.2596]]}}, "notes_on_the_results": {"notes": ["Relaxed ZnCr₂Se₄: space group Fd-3m, 14 atoms in the primitive cell, 20.62 Å³ per atom, 5.58 g/cm³", "Neighbours: Zn has 4 Se at 2.44 Å [ZnSe₄ tetrahedron]. Cr has 6 Se at 2.53 Å [CrSe₆ octahedron, angles 85 to 95°]. Se has 1 Zn at 2.44 Å and 3 Cr at 2.53 Å. The shortest Cr–Cr distance is 3.71 Å.", "Formation energy: −0.769 eV per atom, from hcp Zn (space group P6_3/mmc), antiferromagnetic bcc Cr (space group Im-3m) and trigonal Se (space group P3_121).", "Magnetism: undecided, since the lowest states are too close to rank with confidence. One has opposed spins and no net moment, and the results here are for another, which is ferromagnetic, with a net moment of 6.00 μB per formula unit (μ₀M = 0.484 T). The moments within atomic spheres, whose radii are about 0.4 of each atom's shortest bond and so grow with it, are Cr 2.76, Se −0.04 μB.", "No state is clearly lower than this one, of those found from seven collinear starts. On the structure relaxed from parallel spins, rougher runs with fewer k-points give the states these energies in meV per Cr, by the share of Cr–Cr pairs that are opposed: parallel, 0; 1/3 at 3.71 Å and 2/3 at 7.42 Å, +0.8; half at 3.71 Å and 2/3 at 7.42 Å, +6.4; 2/3 at 3.71 Å and 2/3 at 7.42 Å, +12.0. With each relaxed and with the full k-points, the best other state lies 0.2 meV per Cr lower. That is within these runs' error, and here parallel spins are shown. The gap depends on the order: in MS2 and on the same k-points, the other state, with opposed spins and no net moment, has a gap that is 0.68 eV wider. In the rougher runs, an opposed order at +6.4 meV per Cr has a gap in MS2 that is 0.80 eV wider than parallel spins'. The list leaves out further states, from +13.4 up.", "Band gap (MS2): 0.45 eV, from the top of the valence bands at Γ in the majority spin to the bottom of the conduction bands at Γ in the other. The least direct gap within one spin is 0.50 eV, at Γ."]}, "run_times": {"this_calculation": ["VASP, MS2 single point, 6 runs (14 atoms, light settings): from 6.1 min (3×3×3 k-mesh, spin-polarised) to 9.2 min (4×4×4 k-mesh, spin-polarised) on 4 vCPUs, summing to 43 min.", "VASP, MS2 single point, 5 runs (spin-polarised): from 5.9 min (14 atoms, 4×4×4 k-mesh) to 25 min (28 atoms, 32 k-points) on 16 vCPUs (AMD EPYC), summing to 88 min.", "The learned potential PET-OMat, finite-difference Hessian to precondition DFT's relaxation, 2 runs: 14 s (14 atoms) and 14 s (28 atoms) on 4 vCPUs (AMD EPYC).", "VASP, MS2 relaxation, 2 runs (spin-polarised, 3 steps): 22 min (14 atoms, 4×4×4 k-mesh) and 35 min (28 atoms, 8 k-points) on 16 vCPUs (AMD EPYC).", "VASP, MS2 single point with band energies (14 atoms, 4×4×4 k-mesh, bands at 34 k-points, spin-polarised): 17 min on 16 vCPUs (AMD EPYC).", "Together these used 46 vCPU-hours."]}}